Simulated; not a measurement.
{"formula": "K3YOs2O9", "space_group": "P-3m1", "property": "plasma frequency and Fermi velocity", "method": {"name": "r²SCAN", "program": "The DFT code and BoltzTraP2 26.3.1", "known_error": "In our tests on 28 metals, its plasma frequencies missed the measured ones by 13% in the median and were mostly too high, most of all in the magnets Fe and FeSn, at 1.7 and 2.6 times the measured."}, "notes": ["BoltzTraP2 interpolated the bands from 449 irreducible k-points. The sums over the Fermi surface are at 300 K, without spin–orbit coupling. The plasma frequency is Drude's, unscreened. All electrons are taken to have one mean free path λ, which isn't calculated. Correlations that make electrons heavier are left out.", "These are the figures of the magnetic order that is given, and can change much with that order.", "The remaining notes are on the crystal's structure and ground state.", "Without a U, r²SCAN can turn an insulating oxide or halide with moments into a metal.", "r²SCAN can give a metal moments that are too large, or that the real one lacks, and can choose the wrong order."], "caution": "The crystal's structure or ground state is in some doubt; see the notes after the results.", "structure": {"cell": {"a": 5.669, "c": 7.033}, "sites": [["K", "1a", 0, 0, 0], ["K", "2d", "1/3", "2/3", 0.3356], ["Y", "1b", 0, 0, 0.5], ["Os", "2d", "1/3", "2/3", 0.8467], ["O", "3e", 0.5, 0, 0], ["O", "6i", 0.1789, 0.8211, 0.6918]], "relaxed_in": "r²SCAN", "starting_structure": "a calculated one from the Alexandria database"}, "values": {"plasma_frequency_eV": 2.73, "rms_fermi_velocity_1e5_m_per_s": 3.66, "resistivity_times_mean_free_path_1e-16_ohm_m2": 24.8, "lowest_plasma_frequency_eV": 1.04, "highest_plasma_frequency_eV": 3.26, "resistivity_times_mean_free_path_along_best_axis_1e-16_ohm_m2": 17.4, "resistivity_times_mean_free_path_along_worst_axis_1e-16_ohm_m2": 167}, "ground_state": {"method": "r²SCAN", "program": "dft", "energy_above_hull_meV_per_atom": 0, "magnetic_order": "antiferromagnetic", "kind_of_order_is_decided_in_this_method": false}, "notes_on_the_results": {"notes": ["The plasma frequency is 3.26 eV in the ab plane and 1.04 along c, with a root mean square of 2.73. On their own k-mesh, these sums have 0.28 states per eV and atom at the Fermi level.", "The resistivity times λ is 17.4 × 10⁻¹⁶ Ω m² in the ab plane and 167 along c, with a harmonic mean of 24.8.", "The remaining notes are on the crystal's structure and ground state.", "The magnetic order is undecided, since the lowest states are too close to rank with confidence."]}, "run_times": {"this_property": ["r²SCAN single point with band energies, 7 runs (30 atoms, 243 k-points, spin-polarised): from 40 s (bands at 69 k-points) to 2.6 min (bands at 320 k-points) on 16 vCPUs, summing to 9.5 min.", "BoltzTraP2, band interpolation and Boltzmann transport, 4 runs (30 atoms, 14 bands): from 2 s (31 irreducible k-points) to 6 s (449 irreducible k-points) on 4 vCPUs (AMD EPYC), summing to 15 s.", "Together these used 2.5 vCPU-hours."]}}